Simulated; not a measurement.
{"formula": "AgMoF6", "space_group": "P-1", "property": "electric field gradients and quadrupole couplings", "method": {"name": "r²SCAN+U (U = 2.7 eV on Mo)", "program": "dft", "known_error": "In our tests on 74 crystals, none a known magnet or with a U, 83 quadrupole couplings lay typically 10% from the measured ones, but small ones can be far off, and in four salts with nearly degenerate d orbitals Fe's Mössbauer splittings were mostly 1.6 to 3 times too large."}, "notes": ["The gradients are for atoms at rest. Vzz is the tensor's principal value of largest size. A coupling is the size of eQVzz/h, for the isotope's tabulated quadrupole moment Q (Stone, IAEA, INDC(NDS)-0833, 2021). A site's number counts its element's sites in the structure's order.", "The gradients are those of the magnetic state, whose order, uneven filling of the orbitals or slight distortion can give a site a gradient or an asymmetry that the structure's symmetry forbids. Where it makes a site's atoms differ, the largest is given. An NQR line leaves out the hyperfine field of that order, which would split it.", "The remaining notes are on the crystal's structure and ground state.", "The gap in r²SCAN+U may be too narrow, but a U on Mo or W can also open a gap in a crystal that is really a metal.", "r²SCAN+U can choose the wrong magnetic order, or give one to a crystal that really has none.", "A U can give moments to a compound with one d electron that really has none, as it does the metal SrVO₃, and VO₂, whose ions really pair."], "caution": "The crystal's structure or ground state is in some doubt; see the notes after the results.", "values": {"sites": {"Ag": {"Vzz_1e21_V_per_m2": -3.25, "asymmetry": 0.35}, "Mo": {"Vzz_1e21_V_per_m2": 15.9, "asymmetry": 0.19, "Vzz_axis": "at 40° to its shortest bond (to F)", "isotope": "95Mo", "quadrupole_coupling_size_MHz": 8.46, "highest_NQR_line_MHz": 2.52}, "F1": {"Vzz_1e21_V_per_m2": 7.22, "asymmetry": 0.42}, "F2": {"Vzz_1e21_V_per_m2": 8.69, "asymmetry": 0.62}, "F3": {"Vzz_1e21_V_per_m2": 6.92, "asymmetry": 0.5}}}, "structure": {"cell": {"a": 5.108, "b": 5.257, "c": 6.091, "alpha": 116.05, "beta": 90.23, "gamma": 118.69}, "sites": [["Ag", "1a", 0, 0, 0], ["Mo", "1f", 0.5, 0, 0.5], ["F", "2i", 0.122, 0.8403, 0.2884], ["F", "2i", 0.287, 0.8503, 0.7178], ["F", "2i", 0.4366, 0.5746, 0.2909]], "relaxed_in": "r²SCAN+U (U = 2.7 eV on Mo)", "starting_structure": "a guess, made by putting other elements into another crystal's structure, and relaxing or resizing it with learned potentials"}, "ground_state": {"method": "r²SCAN+U", "program": "dft", "energy_above_hull_meV_per_atom": 0, "magnetic_order": "ferromagnetic", "kind_of_order_is_decided_in_this_method": false}, "notes_on_the_results": {"notes": ["By Löwdin's projections, Mo's d orbitals hold 3.56 electrons, and dxy + dx²−y² − (dxz + dyz)/2 − dz² is +0.57, with z along the axis of Vzz. These counts move charge from anions to cations, so they compare only between sites with like neighbours, and to about 0.03 electron. A positive imbalance makes Vzz more positive, but uneven p orbitals, which aren't counted, often outweigh it.", "The remaining notes are on the crystal's structure and ground state.", "The magnetic order is undecided, since the lowest states are too close to rank with confidence.", "The gap depends on the order: in r²SCAN+U and on the same k-points, another state, with opposed spins and no net moment, has a gap that is 0.24 eV wider.", "The electrons with a U may settle in several states, and this is the lowest that a search found in this cell."]}, "run_times": {"this_property": ["r²SCAN+U single point with electric field gradients (8 atoms, 288 k-points, spin-polarised): 16 s on 16 vCPUs (AMD EPYC).", "r²SCAN+U single point (8 atoms, 288 k-points, spin-polarised): 21 s on 16 vCPUs (AMD EPYC).", "Together these used 9.9 vCPU-minutes."]}}